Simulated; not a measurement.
{"formula": "Gd3MoO7", "space_group": "Pnma", "property": "electric field gradients and quadrupole couplings", "method": {"name": "r²SCAN+U (U = 2.7 eV on Mo)", "program": "dft", "known_error": "In our tests on 74 crystals, none a known magnet or with a U, 83 quadrupole couplings lay typically 10% from the measured ones, but small ones can be far off, and in four salts with nearly degenerate d orbitals Fe's Mössbauer splittings were mostly 1.6 to 3 times too large."}, "notes": ["The gradients are for atoms at rest. Vzz is the tensor's principal value of largest size. A coupling is the size of eQVzz/h, for the isotope's tabulated quadrupole moment Q (Stone, IAEA, INDC(NDS)-0833, 2021). A site's number counts its element's sites in the structure's order.", "Spin–orbit coupling is left out, which can move the gradients at and beside Gd. In our tests it moved some heavy elements' by next to nothing, and Bi's in Bi₂Se₃ by over half.", "The gradient at Gd1 and Gd2 is less sure than the known error says: in our tests on three metals, Gd's was 0.4 to 1.6 times the measured one.", "The gradients are those of the magnetic state, whose order, uneven filling of the orbitals or slight distortion can give a site a gradient or an asymmetry that the structure's symmetry forbids. Where it makes a site's atoms differ, the largest is given. An NQR line leaves out the hyperfine field of that order, which would split it.", "The remaining notes are on the crystal's structure and ground state.", "The gap in r²SCAN+U may be too narrow, but a U on Mo or W can also open a gap in a crystal that is really a metal.", "r²SCAN+U can choose the wrong magnetic order, or give one to a crystal that really has none."], "caution": "The crystal's structure or ground state is in some doubt; see the notes after the results.", "values": {"sites": {"Gd1": {"Vzz_1e21_V_per_m2": 23.7, "asymmetry": 0.36, "isotope": "155Gd", "quadrupole_coupling_size_MHz": 727, "highest_NQR_line_MHz": 371}, "Gd2": {"Vzz_1e21_V_per_m2": -17.2, "asymmetry": 0.79, "isotope": "155Gd", "quadrupole_coupling_size_MHz": 528, "highest_NQR_line_MHz": 290}, "Mo": {"Vzz_1e21_V_per_m2": 7.25, "asymmetry": 0.59, "isotope": "95Mo", "quadrupole_coupling_size_MHz": 3.86, "highest_NQR_line_MHz": 1.09}, "O1": {"Vzz_1e21_V_per_m2": -4.0, "asymmetry": 0.39, "Vzz_axis": "along c", "isotope": "17O", "quadrupole_coupling_size_MHz": 2.48, "highest_NQR_line_MHz": 0.722}, "O2": {"Vzz_1e21_V_per_m2": 2.58, "asymmetry": 0.42, "Vzz_axis": "towards a neighbouring Mo", "isotope": "17O", "quadrupole_coupling_size_MHz": 1.6, "highest_NQR_line_MHz": 0.464}, "O3": {"Vzz_1e21_V_per_m2": 2.08, "asymmetry": 0.2, "Vzz_axis": "at 38° to its shortest bond (to Mo)", "isotope": "17O", "quadrupole_coupling_size_MHz": 1.29, "highest_NQR_line_MHz": 0.383}, "O4": {"Vzz_1e21_V_per_m2": 1.48, "asymmetry": 0.49, "Vzz_axis": "at 77° to its shortest bond (to Gd)", "isotope": "17O", "quadrupole_coupling_size_MHz": 0.917, "highest_NQR_line_MHz": 0.264}}}, "structure": {"cell": {"a": 7.396, "b": 10.666, "c": 7.543}, "sites": [["Gd", "4c", 0.017, 0.25, 0.2], ["Gd", "8d", 0.2466, 0.5256, 0.0417], ["Mo", "4c", 0.4959, 0.25, 0.7548], ["O", "4c", 0.2449, 0.25, 0.6505], ["O", "8d", 0.0398, 0.1262, 0.9498], ["O", "8d", 0.0454, 0.6086, 0.3952], ["O", "8d", 0.2396, 0.6164, 0.7684]], "relaxed_in": "r²SCAN+U (U = 2.7 eV on Mo)", "starting_structure": "a calculated one from the Alexandria database"}, "ground_state": {"method": "r²SCAN+U", "program": "dft", "energy_above_hull_meV_per_atom": 3, "magnetic_order": "ferrimagnetic"}, "notes_on_the_results": {"notes": ["By Löwdin's projections, O1's p orbital along the axis of Vzz holds 1.73 electrons, and the two across it 1.62 each on average; O2's p orbital along the axis of Vzz holds 1.62 electrons, and the two across it 1.68 each on average; O3's p orbital along the axis of Vzz holds 1.59 electrons, and the two across it 1.66 each on average. These counts move charge from anions to cations, so they compare only between sites with like neighbours, and to about 0.03 electron. In our tests an imbalance of under 0.2 electron followed the gradient poorly.", "The remaining notes are on the crystal's structure and ground state.", "The electrons with a U may settle in several states, and this is the lowest that a search found in this cell."]}, "run_times": {"this_property": ["r²SCAN+U single point with electric field gradients (44 atoms, 72 k-points, spin-polarised): 1.9 min on 16 vCPUs (AMD EPYC).", "r²SCAN+U single point (44 atoms, 72 k-points, spin-polarised): 2.1 min on 16 vCPUs (AMD EPYC).", "Together these used 64 vCPU-minutes."]}}